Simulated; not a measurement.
{"material": "Ag(111) on ZnF₂(110) (rutile structure)", "family": "metal films on oxides and halides", "design": {"metal": "Ag(111)", "substrate": "ZnF2(110)"}, "interface": "Ag(111) on ZnF₂(110) (rutile structure)", "metal_structure": "fcc", "model": "A clean film on a clean face, at 0 K. It is strained to a common cell with at least six of its atoms to a layer, and never to a smaller one or a multiple of that, even where the two lattices match, so it usually meets the face at many different sites. The work of adhesion is the work to part them, or twice the metal's surface energy if that is less. The contact angle follows from it by the Young–Dupré equation.", "method": "r²SCAN+rVV10 with PAW at 450 eV, in the DFT code. The learned potential PET-MAD searched for the face's reconstruction and the film's placing, and DFT relaxed the lowest that it found, with the ceramic's lower half held and the film's outer layers rigid. There is no dipole correction. Each material's crystal and surface energy, and an insulator's band edges, were calculated once beforehand, and aren't among this design's timed runs.", "check_against_measurements": {"summary": "The work of adhesion was compared with published wetting, mostly read at second hand (Harding 1970, Ogino 1973, Li 1992, Gladkikh 2015, and others). Nearly all is of liquid drops, whose works were divided by 0.78, the median ratio of the liquids' measured tensions to the calculated surface energies. On 46 pairs, changes were 0.73 J/m² off, against 0.84 for predicting none, but changes of substrate alone were no better than predicting none, and Fe, Co and Ni on silica came out about 1 J/m² too low. So the least change is supported only for a change of metal. A single contact angle, fitted to all pairs, does better, at 0.60. Pairs that reacted in the laboratory were left out, though some are allowed here, such as Ti on MgO. The angle was not scored, and the height and the barrier are unchecked. Three pairs that were found later, on Y₂O₃ and BaTiO₃, were missed by 0.4 to 0.6 J/m², and leave those figures nearly as they are. Only 16 of the listed crystals were compared, so the rest are unchecked, as are films of Sb, Bi and compounds.", "properties": {"work of adhesion": {"bar": "missed, with an error in a change of 0.73 J/m² where at most 0.45 was allowed, and 73% of signs right where 80% were needed", "least_change_taken_as_resolved": "0.8 J/m²"}}, "failed": {"a work of adhesion's change between two substrates": "an error in a change of 0.68 J/m², against a bar of 0.45 and 0.60 for predicting no change"}}, "work_of_adhesion_J_per_m2": 0.62, "work_to_part_J_per_m2": 0.62, "work_to_part_before_sides_relax_J_per_m2": 0.78, "work_to_part_by_PET_MAD_J_per_m2": 0.43, "given_back_as_sides_relax_J_per_m2": {"film": 0.03, "ceramic": 0.13}, "contact_angle_degrees": 120, "metal_surface_energy_J_per_m2": 1.24, "ceramic_surface_energy_mean_of_both_faces_J_per_m2": 0.74, "first_layer_above_highest_ceramic_atom_angstrom": 2.09, "first_layer_to_nearest_ceramic_atom": {"Ag–F": {"least_angstrom": 2.39, "mean_angstrom": 2.86, "film_atoms": 12, "film_atoms_near_the_least": 4, "near_means_within_angstrom": 0.35}, "Ag–Zn": {"least_angstrom": 3.16, "mean_angstrom": 3.5, "film_atoms": 12, "film_atoms_near_the_least": 4, "near_means_within_angstrom": 0.35}}, "in_the_top_angstrom_of_a_cell_of_the_bare_face": "1 F", "area_angstrom2": 82.6, "film_principal_strains": [-0.0026, -0.0403], "angle_as_laid_between_film_shortest_in_plane_bond_and_face_shortest_repeat_degrees": 23.0, "k_mesh": [4, 2, 1], "electron_barrier_with_HSE06_edges_eV": 1.17, "ceramic_HSE06_gap_on_its_mesh_eV": 6.19, "barrier_range_over_the_middle_atoms_eV": 1.0, "barrier_definition": "The bulk's HSE06 conduction edge, lined up on the electrostatic potential at the slab's middle atoms, less the slab's r²SCAN+rVV10 Fermi level. The range is the span of those atoms' line-ups. That span is between single sites of a thin, relaxed slab, and isn't the mean's error. In 173 test designs the innermost atoms alone moved the mean by at most about 0.25 eV.", "bulk_HSE06_and_r2SCAN_edges_seconds_on_16_CPUs": 20, "crystals": ["ZnF₂ is indexed in P42/mnm, with a = 4.683 Å, c = 3.118 Å, as DFT relaxed it. It started from the Crystallography Open Database's entry 2103615, which PET-MAD relaxed first."], "structure_relaxed_by_PET_MAD": {"cell_angstrom": [[-6.623, 3.118, 0.0], [-6.623, -9.355, 0.0], [0.0, 0.0, 29.65]], "elements": ["F", "F", "F", "F", "F", "F", "F", "F", "F", "F", "F", "F", "Zn", "Zn", "Zn", "Zn", "Zn", "Zn", "Zn", "Zn", "F", "F", "F", "F", "F", "F", "F", "F", "F", "F", "F", "F", "F", "F", "F", "F", "Zn", "Zn", "Zn", "Zn", "Zn", "Zn", "Zn", "Zn", "F", "F", "F", "F", "F", "F", "F", "F", "F", "F", "F", "F", "F", "F", "F", "F", "Zn", "Zn", "Zn", "Zn", "Zn", "Zn", "Zn", "Zn", "F", "F", "F", "F", "Ag", "Ag", "Ag", "Ag", "Ag", "Ag", "Ag", "Ag", "Ag", "Ag", "Ag", "Ag", "Ag", "Ag", "Ag", "Ag", "Ag", "Ag", "Ag", "Ag", "Ag", "Ag", "Ag", "Ag", "Ag", "Ag", "Ag", "Ag", "Ag", "Ag", "Ag", "Ag", "Ag", "Ag", "Ag", "Ag", "Ag", "Ag", "Ag", "Ag", "Ag", "Ag", "Ag", "Ag", "Ag", "Ag", "Ag", "Ag"], "positions_angstrom": [[-9.934, -6.24, 5.5], [-9.934, -3.122, 5.5], [-3.312, -0.003, 5.5], [-3.312, -3.122, 5.5], [-12.018, -4.679, 6.632], [-5.395, -4.679, 6.632], [-5.395, 1.558, 6.632], [-5.395, -1.56, 6.632], [-7.851, -4.679, 6.632], [-7.851, -1.56, 6.632], [-7.851, -7.797, 6.632], [-1.228, -1.56, 6.632], [-6.623, -6.238, 6.827], [-6.623, -3.12, 6.827], [-6.623, 3.117, 6.827], [-6.623, -0.001, 6.827], [-9.934, -4.68, 6.641], [-9.934, -1.562, 6.641], [-3.312, 1.556, 6.641], [-3.312, -1.562, 6.641], [-9.934, -6.238, 8.071], [-9.934, -3.12, 8.071], [-3.311, -0.001, 8.071], [-3.311, -3.12, 8.071], [-6.623, -6.237, 8.789], [-6.623, -3.119, 8.789], [-0.0, -0.0, 8.789], [-6.623, -0.0, 8.789], [-8.628, -4.678, 10.085], [-8.628, -1.559, 10.085], [-8.628, -7.796, 10.085], [-2.005, -1.559, 10.085], [-11.24, -4.678, 10.085], [-4.617, -4.678, 10.085], [-4.617, 1.559, 10.085], [-4.617, -1.559, 10.085], [-9.934, -6.237, 10.085], [-9.934, -3.118, 10.085], [-3.311, 0.0, 10.085], [-3.311, -3.118, 10.085], [-6.623, -4.678, 10.085], [-6.623, -1.559, 10.085], [-6.623, -7.796, 10.085], [-6.623, 1.559, 10.085], [-6.624, -6.236, 11.45], [-6.624, -3.119, 11.453], [-6.624, 3.117, 11.447], [-6.624, -0.003, 11.452], [-9.926, -6.232, 12.14], [-9.924, -3.117, 12.141], [-3.313, -0.005, 12.139], [-3.31, -3.12, 12.143], [-11.984, -4.681, 13.604], [-5.36, -4.679, 13.611], [-5.365, 1.558, 13.606], [-5.364, -1.56, 13.628], [-7.868, -4.682, 13.635], [-7.871, -1.559, 13.622], [-7.872, -7.794, 13.604], [-1.25, -1.559, 13.615], [-6.611, -6.238, 13.412], [-6.616, -3.119, 13.413], [0.004, -0.0, 13.407], [-6.616, 0.0, 13.414], [-9.925, -4.68, 13.455], [-3.304, -4.678, 13.456], [-3.306, 1.56, 13.444], [-3.305, -1.559, 13.457], [-9.949, -6.246, 14.722], [-9.925, -3.126, 14.719], [-3.294, 0.01, 14.715], [-3.313, -3.117, 14.725], [-11.8, -6.358, 16.908], [-15.635, -3.492, 16.985], [-12.898, -3.762, 16.892], [-13.434, -8.697, 16.885], [-17.314, -5.847, 16.996], [-14.526, -6.102, 16.917], [-15.074, -11.039, 16.965], [-18.977, -8.177, 16.92], [-16.193, -8.452, 17.011], [-16.756, -13.362, 17.014], [-20.601, -10.519, 16.909], [-17.876, -10.774, 16.975], [-13.087, -5.363, 19.361], [-10.332, -5.622, 19.369], [-14.193, -2.764, 19.369], [-14.742, -7.698, 19.369], [-11.98, -7.96, 19.364], [-15.844, -5.101, 19.372], [-16.398, -10.048, 19.385], [-13.638, -10.292, 19.373], [-17.503, -7.444, 19.382], [-18.06, -12.381, 19.387], [-15.291, -12.641, 19.38], [-19.159, -9.777, 19.378], [-14.395, -4.366, 21.798], [-11.635, -4.625, 21.798], [-8.876, -4.885, 21.798], [-16.05, -6.704, 21.798], [-13.291, -6.964, 21.798], [-10.532, -7.224, 21.798], [-17.706, -9.043, 21.798], [-14.947, -9.303, 21.798], [-12.187, -9.563, 21.798], [-19.362, -11.382, 21.798], [-16.602, -11.642, 21.798], [-13.843, -11.902, 21.798], [-11.819, -6.271, 24.15], [-15.683, -3.413, 24.15], [-12.923, -3.672, 24.15], [-13.475, -8.61, 24.15], [-17.338, -5.751, 24.15], [-14.579, -6.011, 24.15], [-15.131, -10.949, 24.15], [-18.994, -8.09, 24.15], [-16.234, -8.35, 24.15], [-16.786, -13.288, 24.15], [-20.65, -10.429, 24.15], [-17.89, -10.689, 24.15]]}, "structure_relaxed_by_DFT": {"cell_angstrom": [[-6.623, 3.118, 0.0], [-6.623, -9.355, 0.0], [0.0, 0.0, 29.65]], "elements": ["F", "F", "F", "F", "F", "F", "F", "F", "F", "F", "F", "F", "Zn", "Zn", "Zn", "Zn", "Zn", "Zn", "Zn", "Zn", "F", "F", "F", "F", "F", "F", "F", "F", "F", "F", "F", "F", "F", "F", "F", "F", "Zn", "Zn", "Zn", "Zn", "Zn", "Zn", "Zn", "Zn", "F", "F", "F", "F", "F", "F", "F", "F", "F", "F", "F", "F", "F", "F", "F", "F", "Zn", "Zn", "Zn", "Zn", "Zn", "Zn", "Zn", "Zn", "F", "F", "F", "F", "Ag", "Ag", "Ag", "Ag", "Ag", "Ag", "Ag", "Ag", "Ag", "Ag", "Ag", "Ag", "Ag", "Ag", "Ag", "Ag", "Ag", "Ag", "Ag", "Ag", "Ag", "Ag", "Ag", "Ag", "Ag", "Ag", "Ag", "Ag", "Ag", "Ag", "Ag", "Ag", "Ag", "Ag", "Ag", "Ag", "Ag", "Ag", "Ag", "Ag", "Ag", "Ag", "Ag", "Ag", "Ag", "Ag", "Ag", "Ag"], "positions_angstrom": [[-9.934, -6.24, 5.5], [-9.934, -3.122, 5.5], [-3.312, -0.003, 5.5], [-3.312, -3.122, 5.5], [-12.018, -4.679, 6.632], [-5.395, -4.679, 6.632], [-5.395, 1.558, 6.632], [-5.395, -1.56, 6.632], [-7.851, -4.679, 6.632], [-7.851, -1.56, 6.632], [-7.851, -7.797, 6.632], [-1.228, -1.56, 6.632], [-6.623, -6.238, 6.827], [-6.623, -3.12, 6.827], [-6.623, 3.117, 6.827], [-6.623, -0.001, 6.827], [-9.934, -4.68, 6.641], [-9.934, -1.562, 6.641], [-3.312, 1.556, 6.641], [-3.312, -1.562, 6.641], [-9.934, -6.238, 8.071], [-9.934, -3.12, 8.071], [-3.311, -0.001, 8.071], [-3.311, -3.12, 8.071], [-6.623, -6.237, 8.789], [-6.623, -3.119, 8.789], [-0.0, -0.0, 8.789], [-6.623, -0.0, 8.789], [-8.628, -4.678, 10.085], [-8.628, -1.559, 10.085], [-8.628, -7.796, 10.085], [-2.005, -1.559, 10.085], [-11.24, -4.678, 10.085], [-4.617, -4.678, 10.085], [-4.617, 1.559, 10.085], [-4.617, -1.559, 10.085], [-9.934, -6.237, 10.085], [-9.934, -3.118, 10.085], [-3.311, 0.0, 10.085], [-3.311, -3.118, 10.085], [-6.623, -4.678, 10.085], [-6.623, -1.559, 10.085], [-6.623, -7.796, 10.085], [-6.623, 1.559, 10.085], [-6.625, -6.234, 11.418], [-6.624, -3.118, 11.414], [-6.624, 3.12, 11.41], [-6.623, -0.003, 11.418], [-9.926, -6.234, 12.067], [-9.93, -3.118, 12.067], [-3.32, -0.001, 12.065], [-3.316, -3.121, 12.067], [-11.972, -4.68, 13.442], [-5.351, -4.672, 13.457], [-5.352, 1.561, 13.45], [-5.353, -1.556, 13.472], [-7.895, -4.679, 13.473], [-7.896, -1.562, 13.466], [-7.896, -7.791, 13.458], [-1.277, -1.556, 13.437], [-6.618, -6.237, 13.474], [-6.624, -3.117, 13.454], [-0.004, 0.001, 13.456], [-6.628, 0.004, 13.474], [-9.934, -4.677, 13.388], [-3.312, -4.677, 13.386], [-3.313, 1.561, 13.379], [-3.315, -1.56, 13.383], [-9.972, -6.239, 14.613], [-9.933, -3.117, 14.61], [-3.275, 0.004, 14.602], [-3.321, -3.117, 14.612], [-11.794, -6.364, 16.663], [-15.605, -3.508, 16.797], [-12.877, -3.759, 16.575], [-13.417, -8.708, 16.562], [-17.305, -5.849, 16.824], [-14.501, -6.106, 16.643], [-15.052, -11.045, 16.721], [-18.958, -8.184, 16.637], [-16.166, -8.447, 16.83], [-16.741, -13.384, 16.841], [-20.578, -10.522, 16.621], [-17.86, -10.782, 16.745], [-13.073, -5.346, 19.065], [-10.326, -5.64, 19.11], [-14.173, -2.75, 19.085], [-14.719, -7.692, 19.088], [-11.977, -7.956, 19.092], [-15.824, -5.114, 19.107], [-16.385, -10.062, 19.111], [-13.623, -10.279, 19.075], [-17.499, -7.458, 19.118], [-18.054, -12.384, 19.112], [-15.27, -12.641, 19.103], [-19.147, -9.769, 19.089], [-14.408, -4.362, 21.484], [-11.648, -4.622, 21.484], [-8.889, -4.882, 21.484], [-16.064, -6.701, 21.484], [-13.304, -6.961, 21.484], [-10.545, -7.22, 21.484], [-17.719, -9.04, 21.484], [-14.96, -9.299, 21.484], [-12.2, -9.559, 21.484], [-19.375, -11.378, 21.484], [-16.615, -11.638, 21.484], [-13.856, -11.898, 21.484], [-11.832, -6.268, 23.837], [-15.696, -3.409, 23.837], [-12.936, -3.669, 23.837], [-13.488, -8.606, 23.837], [-17.351, -5.748, 23.837], [-14.592, -6.008, 23.837], [-15.144, -10.945, 23.837], [-19.007, -8.087, 23.837], [-16.247, -8.346, 23.837], [-16.799, -13.284, 23.837], [-20.662, -10.425, 23.837], [-17.903, -10.685, 23.837]]}, "run_times": ["search of a film's placings with PET-MAD (120 atoms): 46 s on 16 vCPUs (AMD EPYC).", "r²SCAN+rVV10 relaxation of a slab, 5 runs (48 to 120 atoms): 46 to 314 s each on 16 vCPUs (AMD EPYC, Intel Xeon).", "r²SCAN+rVV10 levels of a slab (120 atoms): 126 s on 16 vCPUs (Intel Xeon)."]}